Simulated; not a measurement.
{"formula": "InV(PO4)2", "space_group": "C2/m", "property": "refractive index and optical absorption", "method": {"name": "r²SCAN+U by independent particles, moved to HSE06's gap, without excitons, local fields, phonons or spin–orbit coupling", "program": "dft", "known_error": "We have no test on magnets, and in our tests on 54 other crystals with direct gaps over 1.2 eV, it missed the refractive index measured below the gap by 3% on average."}, "notes": ["In a magnet one shift for all transitions is crude, and those within an ion's own shell, which colour many such crystals, are missing.", "Spin–orbit coupling, which is left out, may change the gap and this spectrum.", "The onsets share the error of HSE06's gap. In our tests on seven magnetic oxides of Ti or V, HSE06's gap was 0.9 to 2.2 eV wider than the measured one.", "The remaining notes are on the crystal's structure and ground state.", "In our tests on oxides, the gap in r²SCAN with a U missed measured ones by 0.5 eV on average, and was about as often too wide as too narrow.", "r²SCAN+U can choose the wrong magnetic order, or give one to a crystal that really has none."], "caution": "Some of these results are doubtful; see the notes after them.", "values": {"refractive_index_at_long_wavelengths": 1.76, "electronic_permittivity": 3.09, "refractive_index_at_589_nm": 1.78, "refractive_index_at_589_nm_by_polarisation": {"along b": 1.72, "at 23° from c": 1.77, "at 23° from a": 1.84}, "birefringence_at_long_wavelengths": 0.107, "birefringence_at_589_nm": 0.12, "abbe_number": 47, "onset_of_direct_absorption_at_1_per_μm_eV": 4.92, "onset_above_band_gap_eV": 1.46, "onset_of_direct_absorption_at_10_per_μm_eV": 5.29, "direct_absorption_at_589_nm_per_μm": 0, "efficiency_of_an_ideal_solar_cell_0.5_μm_thick_by_direct_absorption_percent": 0.2}, "structure": {"cell": {"a": 7.902, "b": 5.276, "c": 6.592, "beta": 89.67}, "sites": [["In", "2a", 0, 0, 0], ["V", "2c", 0, 0, 0.5], ["P", "4i", 0.3521, 0, 0.2575], ["O", "4i", 0.2394, 0, 0.4448], ["O", "4i", 0.2598, 0, 0.0565], ["O", "8j", 0.0338, 0.2578, 0.736]], "relaxed_in": "r²SCAN+U (U = 1 eV on V)", "starting_structure": "a guess, made by putting other elements into another crystal's structure, and relaxing or resizing it with learned potentials"}, "ground_state": {"method": "r²SCAN+U", "program": "dft", "energy_above_hull_meV_per_atom": 0, "magnetic_order": "antiferromagnetic"}, "notes_on_the_results": {"notes": ["Every transition is moved up by 1.73 eV, which makes the least direct gap 3.47 eV, as in HSE06. That is also its band gap, to within 0.02 eV.", "The transition across r²SCAN+U's least direct gap is forbidden or nearly so: its Kane energy 2|p|²/m is under 0.01 eV. No transition at that point up to 3.0 eV higher has a mean Kane energy of 1 eV.", "Direct absorption that is under 1 per μm, but can still matter in a thick piece, begins at the least direct gap of 3.47 eV.", "Some polarisation reaches 1 per μm at 3.50 eV, but from 3.61 to 4.90 eV none does, and only at 5.09 eV do they all. The first polarisation lies at 19° from a and the last along b, 74° apart. In between, the strongest absorption falls back to 0.00 per μm, at 3.82 eV.", "Up to 10 eV, the mean ε₂, smoothed, has peaks of 1.1 at 5.6 eV and 2.6 at 8.7 eV.", "A weaker band lies below the main absorption, and the onset at 1 per μm may be either's."]}, "run_times": {"this_property": ["HSE06 single point (24 atoms, 32 k-points, spin-polarised): 60 s on 16 vCPUs (AMD EPYC).", "r²SCAN+U single point with independent-particle optics, 2 runs (24 atoms, 144 k-points, spin-polarised): 83 s (1 k-point for the optics, 43 empty bands) and 23 min (74 empty bands) on 16 vCPUs (AMD EPYC).", "Together these used 6.8 vCPU-hours."]}}